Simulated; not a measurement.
{"formula": "Rb2NpIr3O12", "space_group": "R-3m", "property": "plasma frequency and Fermi velocity", "method": {"name": "r²SCAN", "program": "The DFT code and BoltzTraP2 26.3.1", "known_error": "In our tests on 28 metals, its plasma frequencies missed the measured ones by 13% in the median and were mostly too high, most of all in the magnets Fe and FeSn, at 1.7 and 2.6 times the measured."}, "notes": ["BoltzTraP2 interpolated the bands from 4395 irreducible k-points. The sums over the Fermi surface are at 300 K, without spin–orbit coupling, averaged over magnetic domains. The plasma frequency is Drude's, unscreened. All electrons are taken to have one mean free path λ, which isn't calculated. Correlations that make electrons heavier are left out.", "In reality an actinide's 5f bands are much changed by spin–orbit coupling and by correlation, which are left out, so these figures are only a rough guide wherever those bands reach the Fermi level.", "These are the figures of the magnetic order that is given, and can change much with that order.", "The remaining notes are on the crystal's structure and ground state.", "A partly filled 5f shell has several states in r²SCAN, and a calculation can end in one that is up to 0.1 eV per atom above the lowest, with another gap and another ranking of the magnetic orders.", "The ground state's moments on neptunium are the spins alone, without the orbital moments that spin–orbit coupling brings. The real moments on neptunium, and their order, may be quite different, or they may vanish.", "r²SCAN puts the filled 5f levels of neptunium too high and the empty ones too low, which can close a gap, and then makes its magnetic order unreliable.", "Without a U, r²SCAN can turn an insulating oxide or halide with moments into a metal.", "The magnetic orders were compared without spin–orbit coupling, which is strong on Ir, and can change which is lowest.", "r²SCAN can give a metal moments that are too large, or that the real one lacks, and can choose the wrong order."], "caution": "The crystal's structure or ground state is in some doubt; see the notes after the results.", "values": {"plasma_frequency_eV": 1.75, "rms_fermi_velocity_1e5_m_per_s": 2.64, "resistivity_times_mean_free_path_1e-16_ohm_m2": 48.4, "lowest_plasma_frequency_eV": 0.66, "highest_plasma_frequency_eV": 2.09, "resistivity_times_mean_free_path_along_best_axis_1e-16_ohm_m2": 35.3, "resistivity_times_mean_free_path_along_worst_axis_1e-16_ohm_m2": 186, "spin_polarisation_of_current_percent": -9}, "structure": {"cell": {"a": 7.148, "c": 18.499}, "sites": [["Rb", "6c", 0, 0, 0.3844], ["Np", "3a", 0, 0, 0], ["Ir", "9d", 0.5, 0, 0.5], ["O", "18h", 0.1309, 0.8691, 0.182], ["O", "18h", 0.1371, 0.8629, 0.9372]], "relaxed_in": "r²SCAN", "starting_structure": "a calculated one from the Alexandria database"}, "ground_state": {"method": "r²SCAN", "program": "dft", "energy_above_hull_meV_per_atom": 22, "magnetic_order": "ferrimagnetic", "kind_of_order_is_decided_in_this_method": false}, "notes_on_the_results": {"notes": ["The plasma frequency is 2.09 eV in the ab plane and 0.66 along c, with a root mean square of 1.75.", "The resistivity times λ is 35.3 × 10⁻¹⁶ Ω m² in the ab plane and 186 along c, with a harmonic mean of 48.4.", "The mean plasma frequency is 1.18 eV for the majority spin and 1.30 eV for the minority spin, which add in squares. In these sums the two spins have 0.14 and 0.12 states per eV and atom, with root-mean-square velocities of 2.41 and 2.89 × 10⁵ m/s. With one relaxation time, the current's spin polarisation is 9%, in favour of the minority spin.", "The remaining notes are on the crystal's structure and ground state.", "The magnetic order is undecided, since the orders that were compared may have ended in different structures or states.", "In its magnetic order, a distortion strains the crystal by up to 0.3% and shifts atoms by up to 0.04 Å, which is averaged out in the structure that is given.", "Spin–orbit coupling takes the ground state's density of states at the Fermi level from 0.26 to 0.40 per eV per atom."]}, "run_times": {"this_property": ["r²SCAN single point with band energies, 18 runs (18 atoms, 7×7×7 k-mesh, spin-polarised): from 94 s (bands at 205 k-points) to 6.0 min (bands at 549 k-points) on 16 vCPUs, summing to 65 min.", "BoltzTraP2, band interpolation and Boltzmann transport, 4 runs (18 atoms): from 4 s (13 bands, 88 irreducible k-points) to 12 s (14 bands, 1,550 irreducible k-points) on 4 vCPUs (Intel Xeon), summing to 25 s.", "BoltzTraP2, band interpolation and Boltzmann transport (18 atoms, 14 bands, 4,395 irreducible k-points): 72 s on 32 vCPUs (AMD EPYC).", "Together these used 18 vCPU-hours."]}}